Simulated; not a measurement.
{"material": "amorphous Si₄O₅N₂", "defect": "C in place of N", "method": "These results are calculated by density functional theory, in the hybrid HSE06 unless a key names another functional. The film is modelled by 6 periodic cells, with no surface, which were chosen from 32 for a low energy, a wide gap and few dangling bonds. First learned NEP potentials quenched them from the melt at about 4 K/ps and a chosen density, with springs against gas molecules, and the learned PET-MAD-S 1.6 annealed those. r²SCAN then aged each by keeping whichever of over 100 local disturbances lowered it, and r²SCAN+rVV10 relaxed it to zero stress. Plain r²SCAN then relaxed its atoms once more. Each site is a random N atom of a cell. The film only relaxes about the defect, and isn't melted or annealed with it, so an impurity that was there during growth may be bonded otherwise. Our plane-wave PAW DFT code relaxed each charge at fixed volume and spin, first in r²SCAN (500 eV) from distorted starts and from the neighbouring charges' structures, and then in HSE06 (450 eV) from the best of those, at the k-point (¼, ¼, ¼), with Γ too for the band edges. Spin–orbit coupling and zero-point motion are left out. Charged cells have Kumagai and Oba's correction, and vertical levels that of Gake et al., both in our own code, with the film's dielectric constants from perturbation theory in r²SCAN, at Γ in one to three of its cells.", "known_error": "In our tests, mostly on vacancies, H and main-group guests in oxides and nitrides, a site's thermodynamic level in HSE06 moved by 0.05 eV in VASP at the same structures (root mean square), by 0.2 in a cell four times as large, and by 0.2 with 60% more starts, which moved a mean of six sites by 0.1. Most hardly moved, and a few by 1 eV or more. Those starts moved HSE06's vertical levels by 0.4 eV, and formation energies in both HSE06 and r²SCAN by 0.2, apart from two sites in Si₃N₄. Where we compared them, HSE06's gaps of such cells lay from about 1.5 eV under measured ones (SiO₂ and AlN) to about 1 over (Nb₂O₅), so whether a level near an edge is in a real film's gap isn't settled.", "check_against_measurements": "We found no measured level of an identified defect in an amorphous nitride. In HSE06, eleven vertical levels in amorphous oxides were 0.9 eV from measured absorption, photoemission and detrapping energies (root mean square), which misses our bar of 0.6, though an absorption also has the attraction that these leave out. The error in a change was 1.2 eV, against 2.1 for predicting none. HSE06's thermodynamic levels in two silicate glasses failed against redox potentials in melts: under 80% of pairs were in order, and changes were worse than predicting none. A melt compensates each charge and these cells don't, and the errors follow the defect's charge, by about 1 eV for each unit.", "warnings": ["Some of these results are doubtful; see the notes after them."], "definitions": "A level is the Fermi level at which two relaxed charges are equal in energy, whatever barrier lies between them. A vertical level keeps the atoms of its first charge, and has no attraction between electron and hole. Each method's edges are its own highest filled and lowest empty levels of the same cell with nothing added. They can be tail states, and they and the film's own traps can lie on the miscoordinated atoms that a fast quench leaves. U is the level at which a charge gains an electron less that at which it loses one. It is given only at sites where every carrier is on or beside the defect, so its mean needn't be the difference of the mean levels. A carrier counts as spread if under about half of it lies in a sphere of 15 atoms' volume. So small a cell can't hold a shallow, hydrogen-like state. A state with no unpaired electron is spin-restricted. Each method has its own state of each charge, which is the lowest that it found, except that one with a spread carrier has to be 0.7 eV lower to count, and one with a carrier trapped elsewhere 0.5 eV. Charges that weren't tried can be lower, as the film itself can trap further carriers. A bond is any contact within 0.45 Å of the covalent radii's sum that no third atom bridges at over 80°. Formation energies have the Fermi level at the method's own valence edge, and exchange atoms with graphite and N₂ molecules. They leave out what the glass itself gained, where undoing the defect shows a gain. An atom's spin or share is that in its Voronoi cell.", "charges_tried": ["+2", "+1", "0", "−1"], "site": "1 of 6", "place_angstrom": [1.54, 3.91, 9.04], "bonds_of_the_N_that_was_there_in_r2scan": "Si at 1.73, Si at 1.74, Si at 1.77 Å", "the_host_cells_atoms_by_number_of_bonds_in_r2scan": {"N": {"3": 20}, "O": {"2": 50}, "Si": {"4": 40}}, "structure_before_relaxing_made_from_the_r2scan_host": {"lattice_angstrom": [[11.574, -0.04, 0.203], [-0.044, 11.236, -0.075], [0.204, -0.074, 11.599]], "positions_angstrom": {"N1": [2.67, 6.9, 1.96], "N2": [3.67, 4.65, 10.01], "N3": [10.98, 0.37, 2.3], "N4": [0.62, 5.3, 3.11], "N5": [0.27, 7.25, 7.81], "N6": [1.15, 5.14, 0.28], "N7": [6.5, 8.74, 4.16], "N8": [10.29, 5.96, 1.54], "N9": [2.75, 3.07, 4.61], "N10": [1.92, 1.65, 2.44], "N11": [7.87, 10.14, 11.27], "N12": [1.7, 2.28, 6.72], "N13": [1.36, 7.11, 5.52], "N14": [8.42, 1.54, 7.54], "N15": [3.26, 4.47, 2.18], "N16": [1.49, 9.8, 2.0], "N17": [11.43, 2.34, 4.51], "N18": [8.1, 7.32, 2.9], "N19": [2.43, 0.16, 0.03], "O20": [5.03, 6.6, 9.18], "O21": [5.14, 10.23, 11.0], "O22": [9.09, 9.21, 4.62], "O23": [10.49, 8.68, 2.41], "O24": [7.11, 7.86, 7.9], "O25": [2.79, 9.64, 9.6], "O26": [0.71, 4.52, 5.67], "O27": [4.56, 1.7, 6.12], "O28": [4.95, 10.43, 5.58], "O29": [8.1, 6.98, 5.73], "O30": [11.71, 1.29, 11.48], "O31": [6.52, 8.1, 10.41], "O32": [8.93, 1.25, 0.52], "O33": [4.67, 2.24, 2.72], "O34": [6.33, 2.94, 8.44], "O35": [5.36, 6.6, 2.75], "O36": [9.65, 4.29, 3.81], "O37": [0.66, 7.75, 0.39], "O38": [8.67, 1.97, 4.79], "O39": [6.57, 4.82, 10.17], "O40": [9.39, 6.57, 8.12], "O41": [7.19, 5.27, 7.56], "O42": [3.96, 11.08, 2.03], "O43": [6.07, 8.76, 1.37], "O44": [10.72, 8.95, 6.55], "O45": [6.19, 0.11, 3.42], "O46": [8.95, 7.99, 0.44], "O47": [11.11, 3.14, 2.02], "O48": [4.96, 9.07, 8.33], "O49": [9.83, 3.55, 6.44], "O50": [6.29, 0.99, 0.99], "O51": [2.81, 6.11, 7.8], "O52": [3.79, 3.86, 7.25], "O53": [8.78, 3.76, 8.95], "O54": [-0.03, 10.13, 4.14], "O55": [10.63, 6.48, 5.3], "O56": [3.46, 11.07, 7.55], "O57": [9.87, 8.58, 9.67], "O58": [10.29, 10.28, -0.01], "O59": [2.61, 8.63, 7.2], "O60": [1.62, 1.22, 9.22], "O61": [2.36, 2.65, 11.34], "O62": [7.38, 11.01, 5.55], "O63": [10.97, 2.32, 8.45], "O64": [6.02, 0.39, 7.92], "O65": [7.38, 1.24, 10.1], "O66": [10.99, 6.29, 10.4], "O67": [3.18, 8.76, 0.27], "O68": [9.99, 0.11, 6.04], "O69": [4.81, 6.0, 0.34], "Si70": [4.82, 0.29, 6.83], "Si71": [9.46, 7.47, 1.89], "Si72": [10.55, 7.19, 9.12], "Si73": [10.32, 9.93, 5.36], "Si74": [7.99, 6.66, 7.31], "Si75": [7.72, 0.6, 11.55], "Si76": [11.48, 6.28, 0.26], "Si77": [3.31, 2.71, 6.21], "Si78": [10.71, 4.64, 2.61], "Si79": [1.83, 5.39, 1.9], "Si80": [1.97, 8.3, 1.23], "Si81": [9.33, 9.21, 11.08], "Si82": [0.55, 5.83, 4.74], "Si83": [7.03, 1.47, 8.54], "Si84": [4.16, 6.0, 1.83], "Si85": [5.09, 5.49, 10.39], "Si86": [9.56, 2.81, 7.87], "Si87": [7.22, 4.23, 8.8], "Si88": [0.19, 1.89, 2.67], "Si89": [10.39, 0.54, 0.69], "Si90": [3.44, 9.58, 8.15], "Si91": [3.52, 10.02, 10.98], "Si92": [2.18, 4.1, 10.68], "Si93": [6.43, 7.84, 2.67], "Si94": [6.4, 9.29, 11.47], "Si95": [2.42, 0.09, 1.76], "Si96": [11.45, 9.98, 2.73], "Si97": [1.88, 7.21, 7.16], "Si98": [5.89, 7.92, 8.93], "Si99": [1.03, 2.44, 8.3], "Si100": [5.31, 0.81, 2.28], "Si101": [11.34, 7.48, 6.39], "Si102": [2.99, 4.64, 8.42], "Si103": [8.55, 0.85, 5.99], "Si104": [1.13, 3.0, 5.26], "Si105": [1.7, 1.26, 10.84], "Si106": [8.04, 8.01, 4.49], "Si107": [6.23, 10.35, 4.61], "Si108": [3.19, 2.88, 2.95], "Si109": [9.87, 3.07, 4.88], "C110": [1.54, 3.91, 9.04]}}, "gap_in_hse06_ev": 5.95, "gap_in_r2scan_ev": 4.99, "levels": [{"charges": "+2/+1", "above_valence_edge_in_hse06_ev": 0.42, "below_conduction_edge_in_hse06_ev": 5.52, "above_valence_edge_in_r2scan_ev": -0.36}, {"charges": "+1/0", "above_valence_edge_in_hse06_ev": 0.39, "below_conduction_edge_in_hse06_ev": 5.56, "above_valence_edge_in_r2scan_ev": -0.31}, {"charges": "0/−1", "above_valence_edge_in_hse06_ev": 3.15, "below_conduction_edge_in_hse06_ev": 2.79, "above_valence_edge_in_r2scan_ev": 2.53}, {"charges": "+2/0", "above_valence_edge_in_hse06_ev": 0.4, "below_conduction_edge_in_hse06_ev": 5.54, "above_valence_edge_in_r2scan_ev": -0.34}], "vertical_levels": [{"from_charge": "+2", "to_charge": "+1", "above_valence_edge_in_hse06_ev": 2.94, "below_conduction_edge_in_hse06_ev": 3.01}, {"from_charge": "+1", "to_charge": "0", "above_valence_edge_in_hse06_ev": 5.43, "below_conduction_edge_in_hse06_ev": 0.52}, {"from_charge": "0", "to_charge": "+1", "above_valence_edge_in_hse06_ev": -0.61, "below_conduction_edge_in_hse06_ev": 6.56, "notes_on_hse06": ["Here it lies within the valence band."]}, {"from_charge": "0", "to_charge": "−1", "above_valence_edge_in_hse06_ev": 4.25, "below_conduction_edge_in_hse06_ev": 1.7}, {"from_charge": "−1", "to_charge": "0", "above_valence_edge_in_hse06_ev": 2.08, "below_conduction_edge_in_hse06_ev": 3.87}], "u_by_charge_in_hse06_ev": {"+1": -0.04, "0": 2.77}, "states_in_hse06": [{"charge": "+2", "unpaired_electrons": 1, "carriers": "on or beside the defect", "lowest_of_the_charges_tried_at_fermi_levels": "below 0.40 eV", "formation_energy_in_r2scan_ev": 4.38, "correction_included_in_hse06_ev": 1.3, "bonds_of_the_added_C": "O at 1.45, Si at 1.83, Si at 1.86 Å", "new_bonds_between_anions": ["O61–C110 at 1.45 Å"], "atoms_with_most_spin": [{"atom": "C110", "spin": 0.77}], "other_minima": [{"uncorrected_energy_over_this_in_hse06_ev": 0.27, "unpaired_electrons": 1}, {"uncorrected_energy_over_this_in_hse06_ev": 0.89, "unpaired_electrons": 1, "carriers": "some trapped elsewhere in the film"}, {"uncorrected_energy_over_this_in_hse06_ev": 1.35, "unpaired_electrons": 3, "carriers": "some trapped elsewhere in the film"}], "unpaired_electrons_tried_in_either_method": [1, 3], "starts": {"HSE06": 4, "r²SCAN": 12}, "largest_force_ev_per_angstrom": 0.031, "relaxed_positions_of_atoms_that_moved_over_0.15_angstrom": {"N2": [3.87, 4.52, 10.24], "N13": [1.51, 6.98, 5.7], "N15": [3.16, 4.35, 1.73], "O22": [9.18, 9.14, 4.77], "O39": [6.71, 4.9, 10.2], "O44": [11.05, 9.12, 6.53], "O48": [5.08, 9.13, 8.4], "O51": [2.51, 5.82, 8.24], "O54": [-0.04, 10.27, 4.08], "O55": [10.75, 6.65, 5.34], "O56": [3.4, 10.91, 7.42], "O59": [2.87, 8.28, 7.42], "O60": [1.41, 0.75, 9.07], "O61": [2.08, 2.77, 10.6], "O63": [10.93, 2.16, 8.33], "O64": [5.89, 0.46, 7.85], "O69": [4.86, 6.18, 0.29], "Si79": [1.79, 5.51, 1.98], "Si84": [4.23, 6.2, 1.75], "Si85": [5.24, 5.55, 10.38], "Si92": [2.75, 4.17, 11.49], "Si97": [1.91, 7.01, 7.37], "Si99": [0.96, 2.04, 8.15], "Si101": [11.52, 7.6, 6.44], "Si102": [3.09, 4.41, 8.67], "Si105": [1.55, 1.05, 10.65], "C110": [1.79, 3.27, 9.27]}}, {"charge": "+1", "unpaired_electrons": 0, "carriers": "on or beside the defect", "formation_energy_in_r2scan_ev": 4.02, "correction_included_in_hse06_ev": 0.35, "bonds_of_the_added_C": "O at 1.67, Si at 1.82, Si at 1.86, Si at 1.88 Å", "new_bonds_between_anions": ["O61–C110 at 1.67 Å"], "other_minima": [{"uncorrected_energy_over_this_in_hse06_ev": 0.07, "unpaired_electrons": 0}, {"uncorrected_energy_over_this_in_hse06_ev": 0.31, "unpaired_electrons": 2, "carriers": "some trapped elsewhere in the film"}], "unpaired_electrons_tried_in_either_method": [0, 2], "starts": {"HSE06": 3, "r²SCAN": 14}, "largest_force_ev_per_angstrom": 0.02, "relaxed_positions_of_atoms_that_moved_over_0.15_angstrom": {"N13": [1.47, 7.04, 5.6], "N14": [8.26, 1.55, 7.47], "O22": [9.16, 9.13, 4.77], "O27": [4.33, 1.44, 5.9], "O28": [4.96, 10.24, 5.55], "O44": [11.02, 9.12, 6.54], "O48": [5.11, 9.14, 8.42], "O51": [2.49, 5.57, 7.82], "O52": [3.9, 3.53, 7.27], "O54": [-0.08, 10.29, 4.08], "O55": [10.71, 6.66, 5.32], "O56": [3.35, 10.78, 7.4], "O59": [2.95, 8.11, 7.47], "O60": [1.37, 0.8, 9.02], "O61": [2.31, 2.57, 10.55], "O63": [10.84, 2.16, 8.33], "O64": [5.81, 0.47, 7.85], "O65": [7.28, 1.13, 10.03], "Si70": [4.69, 0.12, 6.73], "Si77": [3.24, 2.57, 6.13], "Si90": [3.53, 9.39, 8.19], "Si92": [2.21, 4.26, 10.77], "Si97": [1.91, 6.93, 7.25], "Si99": [0.87, 2.11, 8.17], "Si101": [11.51, 7.61, 6.41], "Si102": [3.12, 4.27, 8.47], "Si105": [1.58, 1.05, 10.6], "C110": [1.65, 3.41, 9.26]}}, {"charge": "0", "unpaired_electrons": 1, "carriers": "on or beside the defect", "lowest_of_the_charges_tried_at_fermi_levels": "above 0.40 eV and below 3.15 eV", "formation_energy_in_r2scan_ev": 3.71, "bonds_of_the_added_C": "Si at 1.83, Si at 1.83, Si at 1.85 Å", "atoms_with_most_spin": [{"atom": "C110", "spin": 0.8}], "unpaired_electrons_tried_in_either_method": [1], "starts": {"HSE06": 2, "r²SCAN": 12}, "largest_force_ev_per_angstrom": 0.019, "relaxed_positions_of_atoms_that_moved_over_0.15_angstrom": {"O63": [10.94, 2.18, 8.38]}}, {"charge": "−1", "unpaired_electrons": 0, "lowest_of_the_charges_tried_at_fermi_levels": "above 3.15 eV", "formation_energy_in_r2scan_ev": 6.23, "correction_included_in_hse06_ev": 0.36, "bonds_of_the_added_C": "Si at 1.76, Si at 1.77, Si at 1.79 Å", "unpaired_electrons_tried_in_either_method": [0], "starts": {"HSE06": 1, "r²SCAN": 6}, "largest_force_ev_per_angstrom": 0.01, "relaxed_positions_of_atoms_that_moved_over_0.15_angstrom": {"O63": [10.94, 2.12, 8.36], "C110": [1.38, 4.0, 9.02]}}], "notes_on_the_results": {"warnings": ["HSE06 often shares a hole between two O in silica, as at five of our six sites of Al there, where spin resonance finds it on one.", "In Si₃N₄, in both HSE06 and r²SCAN, a longer search lowered a few sites of defects in place of N by 2 eV or more, as the network rebonded about them, so these formation energies are the least settled."]}}